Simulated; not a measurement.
{"formula": "Ag2GaAlS4", "space_group": "I-4", "property": "point defect", "of": {"defect": "S vacancy"}, "method": {"name": "r²SCAN supercell at one k-point, searched from several starting structures in PBEsol, corrected for its size, and set against HSE06's band edges", "program": "VASP 6.6.1, with our DFT code for the band edges and the permittivity, and pydefect 0.10.1 for the correction", "known_error": "Seven anion vacancies' levels were 0.6 eV from measured ones on average; formation energies were 0.5 eV off for Schottky and Frenkel pairs, nearly all in halides, and a like calculation of neutral oxygen vacancies was 0.8 eV off."}, "notes": ["Charges from +2 to −2 were calculated, in a supercell of 48 atoms whose images lie 10.5 Å apart. There, at one mean-value k-point, away from Γ, VASP relaxed 13 defect structures with PBEsol, and then, with r²SCAN, the best at each charge that the defect held. A relaxation stops, often at its first step in the second functional, once it is predicted to gain under 4 meV more in the first or 8 meV in the second, and that gain is counted. One that runs out of steps may have up to 50 meV left. The size correction (after Kumagai and Oba) uses a static permittivity of 8.2 to 8.3 by axis.", "The remaining notes are on the crystal's structure and ground state.", "r²SCAN puts Cu's and Ag's filled d levels too high, so such a compound's gap is typically 0.6 to 1.1 eV too narrow, and can close."], "caution": "Some of these results are doubtful; see the notes after them.", "structure": {"cell": {"a": 5.745, "c": 10.36}, "sites": [["Ag", "2a", 0, 0, 0], ["Ag", "2c", 0, 0.5, 0.25], ["Ga", "2b", 0, 0, 0.5], ["Al", "2d", 0, 0.5, 0.75], ["S", "8g", 0.2078, 0.2514, 0.6262]], "relaxed_in": "r²SCAN", "starting_structure": "a calculated one from the Open Quantum Materials Database"}, "values": {"host_band_gap_eV": 2.71, "stable_charges": [2, 0, -1, -2], "transition_levels": [{"charges": "+2/0", "above_valence_band_eV": 0.8, "below_conduction_band_eV": 1.9}, {"charges": "0/-1", "above_valence_band_eV": 2.16, "below_conduction_band_eV": 0.55}, {"charges": "-1/-2", "above_valence_band_eV": 2.7, "below_conduction_band_eV": 0.01}], "formation_energy_with_fermi_level_at_valence_band_top_eV": {"+2": 0.27, "+1": 2.0, "0": 1.87, "-1": 4.03, "-2": 6.73}, "formation_energy_with_fermi_level_in_mid_gap_eV": 1.87, "growth_for_these_energies": {"favours_the_defect": "most", "chemical_potentials_from_elements_at_0_K_eV": {"S": -0.98}, "in_equilibrium_with": ["elemental Ag", "solid AgAlS₂ from the Materials Project", "solid GaS from the Materials Project"]}, "opposite_growth": {"chemical_potentials_from_elements_at_0_K_eV": {"S": 0.0}, "in_equilibrium_with": ["elemental S"], "adds_to_formation_energy_eV": 0.98}, "unpaired_electrons": {"+2": 0, "0": 0, "-1": 1, "-2": 0}, "capture_of_a_carrier": {"charge_before": -1, "captures": "hole", "zero_phonon_line_eV": 2.16, "relaxation_energy_eV": 0.35, "mean_phonon_energy_meV": 30, "huang_rhys_factor": 11.4, "classical_barrier_to_nonradiative_capture_eV": 2.36, "emission_peak_if_radiative_eV": 1.81, "emission_width_at_300_K_eV": 0.33}}, "ground_state": {"method": "r²SCAN", "program": "our DFT code", "energy_above_hull_meV_per_atom": 1, "magnetic_order": "none"}, "notes_on_the_results": {"notes": ["Aligned by the mean electrostatic potential, HSE06's valence-band top lies 0.52 eV below r²SCAN's, and its conduction-band bottom 0.17 eV above r²SCAN's, whose gap is 2.02 eV with the supercell's settings. Unless it is said below, a deep level stays put while those edges move, so its depth changes by that edge's shift.", "The level (+2/0) takes more than one electron at once (negative U), and there the charge +1 lies 0.93 eV higher.", "At a charge of +2, its nearest Al (at first 2.26 Å away) moves about 0.85 Å outwards, its nearest Ga (at first 2.28 Å away) moves about 0.8 Å outwards, and its 2 nearest Ag (at first 2.56 Å away) move about 0.65 Å outwards. At a charge of 0, one Ag atom nearby moves 1.2 Å towards the site, and then has 2 S at 2.66 to 2.82 Å, 1 Ag at 2.68 Å, 1 Ga at 2.81 Å and 1 Al at 2.94 Å, while one other Ag atom moves 1.1 Å towards the site. At a charge of −1, with one unpaired electron and 39% of the atoms' spin on one Ga and one Al, one Ag atom nearby moves 1.3 Å towards the site, and then has 2 S at 2.66 to 2.90 Å, 2 Ag at 2.67 to 3.18 Å, 1 Al at 2.72 Å and 1 Ga at 2.85 Å, while one other Ag atom moves 1.2 Å towards the site. At a charge of −2, one Ag atom nearby moves 1.4 Å towards the site, and then has 1 Ga at 2.62 Å, 1 Al at 2.64 Å, 2 Ag at 2.68 to 3.09 Å and 2 S at 2.74 to 3.12 Å, while one other Ag atom moves 0.9 Å towards the site.", "These energies put the crystal 1 meV per atom above its competing phases of other formulas, which is within the functional's error, so it is taken as level with them, which narrows the chemical potentials' range or fixes them.", "At a charge of −1 the defect can capture a hole from the valence-band top, which frees 2.16 eV. The atoms then move, by 4.4 amu^½ Å in mass-weighted distance, and give 0.35 eV to phonons, so the emission peaks at 1.81 eV. Of that relaxation, 0.10 eV is the correction for the cell's size, mostly for the ions' polarisation beyond it. The motion and its forces are only those within the cell. By the forces that set off that motion, the phonons' mean energy is 30 meV, and so the Huang–Rhys factor is 11. That makes the band 0.24 eV wide at half its height in the cold, and 0.33 eV at 300 K. The two states' parabolas cross 2.4 eV up, which is the classical barrier to capture without light. Any error in HSE06's gap passes into these energies. Stiff modes rule the phonons' mean energy, so the Huang–Rhys factor is a lower bound. In our tests in GaN, this method's emission peaks were 0.15 to 0.9 eV too low.", "That near the conduction-band bottom, and at so high a charge, (−1/−2) may not lie in the gap at all, given the error of the correction for the cell's size.", "The level (−1/−2) lies inside r²SCAN's own conduction band, and would leave the gap if it moved with that edge to HSE06's. Only the nearest neighbours are listed, so longer bonds may be left out. HSE06 often makes so wide a gap too narrow, by a few tenths of an eV or, in the widest, by over 2 eV, so levels may lie further from one edge or both than is given, and one just inside the true gap may be missed. The edges' error also passes into the formation energies of charged states, and of those with a shallow or localised carrier."]}, "run_times": {"this_property": ["Our DFT code, r²SCAN single point (8 atoms, 4×4×4 k-mesh): 5 s on 4 vCPUs (Intel Xeon 6975P-C).", "Our DFT code, HSE06 single point with band energies (8 atoms, 4×4×4 k-mesh, bands at 2 k-points): 46 s on 16 vCPUs (AMD EPYC).", "Our DFT code, r²SCAN single point with band energies (8 atoms, 5×5×5 k-mesh, bands at 4 k-points): 10 s on 4 vCPUs (AMD EPYC).", "Our DFT code, r²SCAN DFPT Γ-point phonons, permittivity and Born charges with their ground state (8 atoms, 5×5×5 k-mesh, further k-points of its own for the field's response): 37 s on 16 vCPUs (AMD EPYC).", "pydefect, finite-size charge corrections, 15 runs: 2 to 3 s each on 4 vCPUs, summing to 31 s.", "Its runs, timed or not, include those on the perfect crystal, and any on an element, but not those behind its hull of competing phases."]}}